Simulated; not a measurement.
{"formula": "Ca2MgSi2O7", "space_group": "P-42_1m", "property": "effective masses", "method": {"name": "r²SCAN without spin–orbit coupling or phonons, as the bare bands' conductivity masses, averaged over each edge's carriers at 300 K", "program": "The DFT code and BoltzTraP2 26.3.1"}, "notes": ["A carrier's mass is the harmonic mean over directions.", "The distance to the next band is the least at one k-point, among the states within 0.1 eV of the edge.", "The remaining notes are on the crystal's structure and ground state.", "The gap in r²SCAN is typically 20 to 30% too narrow, by our tests."], "caution": "Some of these results are doubtful; see the notes after them.", "structure": {"cell": {"a": 7.821, "c": 4.984}, "sites": [["Ca", "4e", 0.1682, 0.6682, 0.4956], ["Mg", "2a", 0, 0, 0], ["Si", "4e", 0.3591, 0.8591, 0.0689], ["O", "2c", 0, 0.5, 0.8143], ["O", "4e", 0.3582, 0.8582, 0.7477], ["O", "8f", 0.0819, 0.1847, 0.7812]], "relaxed_in": "r²SCAN", "starting_structure": "a calculated one from the Materials Project"}, "values": {"electron_mass_mₑ": 0.51, "electron_masses_by_direction_mₑ": {"in the ab plane": 0.49, "along c": 0.56}, "electron_density_of_states_mass_mₑ": 0.5, "effective_density_of_conduction_states_at_300_K_per_cm3": 9e+18, "conduction_bottom_at": "Γ", "distance_to_the_next_conduction_band_eV": 1.42, "hole_mass_mₑ": 4.2, "hole_masses_by_direction_mₑ": {"in the ab plane": 21, "along c": 1.6}, "hole_density_of_states_mass_mₑ": 7.2, "effective_density_of_valence_states_at_300_K_per_cm3": 4.8e+20, "valence_top_at": "Z", "distance_to_the_next_valence_band_eV": 0.0}, "ground_state": {"method": "r²SCAN", "program": "dft", "energy_above_hull_meV_per_atom": 21, "magnetic_order": "none"}, "notes_on_the_results": {"on_the_method": {"known_error": "We have no test on bands as narrow as its holes', whose masses depend strongly on the functional, and whose real carriers often hop as small polarons, while in our tests the electrons' masses of 12 semiconductors were 8% off HSE06's."}}, "run_times": {"this_property": ["r²SCAN single point with band energies, 3 runs (24 atoms, 45 k-points): from 10 s (bands at 3 k-points) to 2.9 min (bands at 159 k-points) on 4 vCPUs (Intel Xeon 6975P-C), summing to 3.6 min.", "r²SCAN single point with band energies (24 atoms, 45 k-points, bands at 145 k-points): 34 s on 16 vCPUs (AMD EPYC).", "r²SCAN single point with band energies, 2 runs (24 atoms, 45 k-points, bands at 320 k-points): 7 s each on one H100 GPU.", "BoltzTraP2, band interpolation and Boltzmann transport (24 atoms, 8 bands, 297 irreducible k-points): 8 s on 4 vCPUs (Intel Xeon).", "Together these used 24 vCPU-minutes and 13 s of an H100."]}}